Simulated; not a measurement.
{"formula": "NbNiCu", "space_group": "Immm", "property": "Bader charges", "method": {"name": "r²SCAN, with Bader's analysis of the density", "program": "our DFT code", "known_error": "In our tests on over 100 crystals, our DFT code's and VASP's mean charges of an element differed by 0.01 e in the median, and by about 0.3 e at most, in perchlorates, where our DFT code's match a calculation with all the electrons."}, "notes": ["A Bader charge is not an oxidation state: in a salt it's usually smaller, and in an alloy it also counts how the atoms share the space.", "Our own script averages the atoms' charges, and gives any maximum of the density on a bond between two like atoms of a non-metal or metalloid to those atoms.", "Electrons between the atoms, as in an electride, count as an atom's unless the density has a maximum there."], "values": {"mean_charges_e": {"Nb": 0.98, "Ni": -0.55, "Cu": -0.43}, "mean_basin_volumes_Å3": {"Nb": 13.6, "Ni": 13.1, "Cu": 12.7}}, "structure": {"cell": {"a": 4.171, "b": 5.217, "c": 7.245}, "sites": [["Nb", "4g", 0, 0.2523, 0], ["Ni", "4i", 0, 0, 0.3326], ["Cu", "4j", 0.5, 0, 0.1661]], "relaxed_in": "r²SCAN", "starting_structure": "a calculated one from the Alexandria database"}, "ground_state": {"method": "r²SCAN", "program": "our DFT code", "energy_above_hull_meV_per_atom": 55, "magnetic_order": "none"}, "run_times": {"this_property": ["Our DFT code, r²SCAN single point with Bader charges (6 atoms, 1,152 k-points): 27 s on 4 vCPUs (Intel Xeon)."]}}